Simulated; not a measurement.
{"formula": "Y2Cu2O2TeS", "space_group": "P4mm", "property": "lattice thermal conductivity", "of": {"temperature_K": 300}, "method": {"name": "the phonons' Boltzmann equation with three-phonon, four-phonon and isotope scattering, and wave-like tunnelling between branches, on forces from r²SCAN", "program": "The DFT code, phono3py 4.13 and FourPhonon 1.3, with our own scripts for the force constants", "known_error": "In our tests near 300 K, some in PBEsol, crystals that were too anharmonic for this method or had imaginary modes came out at 0.3 to 4 times the measured value."}, "notes": ["Te and S are ordered here on sites with like surroundings, over which a real sample may mix them at random. The conductivity is the ordered model's. Scattering by disorder is left out, so the disordered alloy's may be several times lower, above all where it mixes unlike masses.", "An element's sites are numbered in the order in which the structure lists them.", "Wavevectors q are in the reciprocal axes of the conventional cell.", "The values leave out spin–orbit coupling.", "The remaining notes are on the crystal's structure and ground state.", "r²SCAN puts Cu's and Ag's filled d levels too high, so such a compound's gap is typically 0.6 to 1.1 eV too narrow, and can close.", "With spin–orbit coupling a gap in r²SCAN is usually too narrow, so it needn't be nearer the real one than the gap without."], "caution": "Some of these results are doubtful; see the notes after them.", "structure": {"cell": {"a": 3.901, "c": 8.861}, "sites": [["Y", "1a", 0, 0, 0], ["Y", "1b", 0.5, 0.5, 0.2482], ["Cu", "2c", 0.5, 0, 0.6733], ["O", "2c", 0.5, 0, 0.1242], ["Te", "1a", 0, 0, 0.4635], ["S", "1b", 0.5, 0.5, 0.8219]], "relaxed_in": "r²SCAN", "starting_structure": "a calculated one from the Open Quantum Materials Database"}, "values": {"conductivity_W_per_m_K": null}, "ground_state": {"method": "r²SCAN", "program": "dft", "energy_above_hull_meV_per_atom": 98, "magnetic_order": "none"}, "notes_on_the_results": {"notes": ["The conductivity isn't settled, since at 300 K the calculated widths of its phonons are on average 9.7% of their frequencies, and we trust this perturbation theory only up to 8%. Without four-phonon scattering, whose calculated rates are unsure once they are so high, the mean width would be 5.0%. The fitted force constants give no imaginary phonon.", "The solution itself came to 1.92 W/(m K), as a mean over directions. That and the figures below may be far off, and count as no values. In our tests, crystals that were too anharmonic mostly came out at 0.4 to 0.9 times their measured conductivities, but CuI at 4 times. The force constants were fitted to the forces in 140 randomly displaced supercells, with Born charges found by perturbation theory with r²SCAN.", "By direction, the solution came to 2.54 W/(m K) in the plane of a and b, and 0.69 along c.", "The heat capacity is 2.19 MJ/(m³ K). In displacements as large as classical thermal motion's, the cubic forces are 19% of the harmonic ones. The strongest bonds set that figure, which says little of a loosely held atom. Over all the modes, most of which carry little heat, the phonons' widths are on average 9.7% of their frequencies, and would be 5.0% without four-phonon scattering. Four-phonon collisions make 15% of the scattering of those that carry the heat.", "Half of the heat is carried by phonons below 246 cm⁻¹, and nine tenths below 485, in a spectrum that reaches 593 and whose widest gap runs from 273 to 328. Half is carried by free paths of over 2.9 nm, in modes that hold 6.4% of the heat capacity. Half is carried by phonons that are faster than 2.7 km/s, and half by those that live longer than 0.93 ps. These medians follow whichever modes still carry the heat, so more scattering can raise them. Those figures are of the mean over directions. In the worst one, half of the heat is carried by modes that hold 0.06% of the heat capacity, and the carriers' velocities have a median component that way of 2.7 km/s, and their lifetimes a median of 13 ps. In the best, those are 5.0%, 2.1 km/s and 0.89 ps.", "By frequency, in steps of 100 cm⁻¹ from zero, the shares of the heat are 27, 18, 6, 13, 28 and 8%. By branch, counted from the lowest at each wavevector, the first 6 carry 4, 9, 10, 1, 1 and 1%, and the other 18 together 74%.", "These are the 8 modes with the largest shares of the heat on this mesh of 1,183 wavevectors, each with its number of equivalent wavevectors, its frequency, speed and lifetime, and their joint share: branch 3 at q = (0, 0, 1/7), ×2, 24 cm⁻¹, 4.4 km/s, 43 ps, 3.7%; branch 3 at q = (1/13, 0, 0), ×4, 35 cm⁻¹, 4.7 km/s, 8.7 ps, 2.3%; branch 2 at q = (1/13, 0, 1/7), ×8, 21 cm⁻¹, 2.5 km/s, 13 ps, 1.6%; branch 3 at q = (1/13, 0, 1/7), ×8, 39 cm⁻¹, 4.1 km/s, 4.8 ps, 1.5%; branch 2 at q = (1/13, 1/13, 1/7), ×8, 31 cm⁻¹, 2.7 km/s, 10 ps, 1.3%; branch 2 at q = (1/13, 1/13, 0), ×4, 30 cm⁻¹, 2.9 km/s, 14 ps, 1.2%; branch 3 at q = (0, 0, 2/7), ×2, 47 cm⁻¹, 4.1 km/s, 13 ps, 0.8%; branch 1 at q = (1/13, 0, 0), ×4, 13 cm⁻¹, 2.1 km/s, 14 ps, 0.7%. The modes nearest Γ also stand for the longer waves that the mesh misses, so their shares, and those of the lowest frequencies, depend on the mesh. The four-phonon rates are sampled at random, so the lifetime and share of a mode that is scattered mostly that way can be far off.", "It would be 25% higher without four-phonon scattering, the same with one isotope of each element, and 3% lower by relaxation times, which treat every collision as resisting the flow. Tunnelling between modes gives 11% of it, or 0.21 W/(m K), which is left out of the shares of the heat above. Our own correction for the longest sound waves, which phono3py's mesh samples poorly, gives 5% of the conductivity. In grains of 100 nm, whose walls scatter every phonon, it is 1.77 W/(m K), or 92% as much. That includes 0.21 W/(m K) of tunnelling, which was calculated again with the walls' scattering added to the modes' widths. Of the heat in those grains, tunnelling aside, half is carried below 359 cm⁻¹ and nine tenths below 491, and the lowest three branches carry 18%. With tunnelling, the conductivity within such a grain is 2.42 W/(m K) along a, 2.42 along b and 0.49 along c. Tunnelling isn't calculated again for the mean values without four-phonon scattering and with one isotope of each element, but is held at 0.21 W/(m K).", "By the fitted force constants, the lowest optical mode at Γ is 55 cm⁻¹, moving the atoms mostly perpendicular to c, with 45% of its kinetic energy on Y (27% on Y1 and 18% on Y2) and 42% on Cu; and the lowest mode of the waves that double the cell, at Z, is 27 cm⁻¹, moving the atoms mostly perpendicular to c, with 45% of its kinetic energy on Y (24% on Y1 and 21% on Y2), 28% on Te and 20% on Cu. Under 40 cm⁻¹ the fit can be off by tens of cm⁻¹, and can hide a weak instability. A mode can be low because its atoms are heavy, so these shares needn't show which atom is held most loosely.", "At 300 K its phonons are strongly damped. Heat then also shifts their frequencies, which is left out, and can change the value by a third or more.", "A separate calculation of its harmonic spectrum, by frozen waves, found no imaginary mode at its own wavevectors."]}, "run_times": {"this_property": ["Drawing of randomly displaced supercells: 1 s on 4 vCPUs (AMD EPYC).", "r²SCAN single point, 128 runs: from 12 s (24 atoms, 12 k-points) to 43 s (40 atoms, 10 k-points) on 4 vCPUs (Intel Xeon), summing to 56 min.", "r²SCAN single point, 16 runs: from 8 s (40 atoms, 12 k-points) to 23 s (40 atoms, 3×3×3 k-mesh) on 16 vCPUs, summing to 3.4 min.", "r²SCAN DFPT permittivity and Born charges with their ground state (8 atoms, 192 k-points, further k-points of its own for the field's response): 22 s on 16 vCPUs (Intel Xeon).", "phono3py and FourPhonon, phonon Boltzmann transport with three-phonon scattering and randomly sampled four-phonon processes, after a fit of force constants to given forces (8 atoms, 1,183 three-phonon q-points): 2.2 min on 16 vCPUs (Intel Xeon).", "Together these used 5.3 vCPU-hours."]}}